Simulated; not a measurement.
{"formula": "Y6Ag5Sn", "space_group": "Immm", "property": "plasma frequency and Fermi velocity", "method": {"name": "r²SCAN", "program": "The DFT code and BoltzTraP2 26.3.1", "known_error": "In our tests on 28 metals, its plasma frequencies missed the measured ones by 13% in the median and were mostly too high, most of all in the magnets Fe and FeSn, at 1.7 and 2.6 times the measured."}, "notes": ["BoltzTraP2 interpolated the bands from 2236 irreducible k-points. The sums over the Fermi surface are at 300 K, without spin–orbit coupling. The plasma frequency is Drude's, unscreened. All electrons are taken to have one mean free path λ, which isn't calculated. Correlations that make electrons heavier are left out."], "structure": {"cell": {"a": 5.15, "b": 7.322, "c": 15.522}, "sites": [["Y", "4g", 0, 0.2435, 0], ["Y", "8l", 0, 0.2538, 0.3309], ["Ag", "2b", 0, 0.5, 0.5], ["Ag", "4i", 0, 0, 0.1657], ["Ag", "4j", 0.5, 0, 0.3305], ["Sn", "2c", 0.5, 0.5, 0]], "relaxed_in": "r²SCAN", "starting_structure": "a calculated one from the Alexandria database"}, "values": {"plasma_frequency_eV": 2.97, "rms_fermi_velocity_1e5_m_per_s": 3.7, "resistivity_times_mean_free_path_1e-16_ohm_m2": 22.0, "lowest_plasma_frequency_eV": 2.49, "highest_plasma_frequency_eV": 3.29, "resistivity_times_mean_free_path_along_best_axis_1e-16_ohm_m2": 18.7, "resistivity_times_mean_free_path_along_worst_axis_1e-16_ohm_m2": 29.2}, "ground_state": {"method": "r²SCAN", "program": "dft", "energy_above_hull_meV_per_atom": 33, "magnetic_order": "none"}, "notes_on_the_results": {"notes": ["The plasma frequency is 3.29 eV along c, 3.08 along a and 2.49 along b, with a root mean square of 2.97. On their own k-mesh, these sums have 0.60 states per eV and atom at the Fermi level.", "The resistivity times λ is 18.7 × 10⁻¹⁶ Ω m² along c, 20.6 along a and 29.2 along b, with a harmonic mean of 22.0."]}, "run_times": {"this_property": ["r²SCAN single point with band energies, 10 runs (12 atoms, 160 k-points): from 12 s (bands at 50 k-points) to 64 s (bands at 1,118 k-points) on 16 vCPUs (AMD EPYC), summing to 5.8 min.", "BoltzTraP2, band interpolation and Boltzmann transport, 5 runs (12 atoms): from 3 s (7 bands, 50 irreducible k-points) to 37 s (8 bands, 2,236 irreducible k-points) on 4 vCPUs (AMD EPYC), summing to 57 s.", "Together these used 97 vCPU-minutes."]}}